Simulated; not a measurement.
{"series": "Guests put into the same voids of amorphous Mo₂C, in which only the guest changes", "guest": "Ru", "host": "amorphous Mo₂C", "what": "One extra Ru atom, put in turn into each cell's roomiest void and the roomiest that lies 4.5 Å or more from that, and the lowest way that was found out of the place in which it comes to rest. That can be the site of a host atom, which it has pushed away. These are single hops, often uphill or with neighbours moving too, and not a path across the film.", "method": "Plane-wave PAW DFT in our DFT code, in neutral cells at the host's own lattice, with a Gaussian smearing of 0.1 eV and no vibrational terms. r²SCAN relaxed the atoms to about 0.025 eV/Å, and ran climbing-image elastic bands to 0.06, at the one k-point (¼, ¼, ¼) and without the program's default test that a top has only one unstable direction. Its energies are single points with a search for lower electronic states, on a shifted 2×2×2 mesh, with a smooth cutoff centred on 510 eV, and are extrapolated to no smearing. PBEsol and RPBE have the same structures, scaled to the host's volume in that functional, with no relaxation or search of their own, so a very low barrier can come out negative. They start from r²SCAN's state, or for a foreign guest from V to Ni afresh, with a moment on it.", "search": "The learned potential PET-MAD-S 1.6 let the guest fall, up to six times, to any lower state that it found within 2 Å or behind a barrier under 0.3 eV. It then pulled it in up to 16 directions until it rested in a well 2 Å or more away, and relaxed up to six of those paths. r²SCAN ran up to four of the lowest. From r²SCAN's start, another learned potential then made bands to up to 32 points around the guest, and r²SCAN ran up to three of the lowest. Where r²SCAN met a lower start, both searches proposed again from there, for up to six rounds in all. r²SCAN's lowest band from the last start that moves the guest 1.8 Å or more is given, with any that ends in a well preferred. In 2 of the voids a like guest's result pointed to a much lower path or site, so its path, or its whole structure with this guest in its place, was tried too, with more rounds from any lower start. ", "definitions": "The solution energy is the cell's with the guest, less the host's and that of an atom of the guest's element. Where the host relaxed to a lower state once the guest was taken out, that state is the reference (host_settled_by_eV). The barrier is the path's top over its start, and the top over the element is the sum of those two. Any settling of the glass along the path counts in its top and end. An element's reference is its crystal, relaxed in each functional: hexagonal close-packed Ru. A rate is (kT/h) exp(−barrier/kT), with that prefactor assumed, for a guest that is already at the start. It ignores the hop back, and so is no rate of diffusion. Neighbours lie within 0.45 Å of the sum of the two covalent radii. Charges and volumes are Bader's, and are null where the program warned of unstable basins at or beside the guest, and for Be, whose charges proved erratic. Moments are Hirshfeld's, and in a host that is otherwise no magnet a small one on the cell alone may be an artefact. atoms_near lists those within 3.6 Å of the guest, by their x, y and z from it in Å. band is at the one k-point, and gives each image's distance of the guest from its start in Å, and its energy in eV. Of the other bands, an unfinished one was usually stopped as too high, so its top is no saddle, and one to no well ends under 0.05 eV below its top. band's_warnings are the program's own codes. estimated_change_at_a_relaxed_volume_eV comes from the pressures and the bulk modulus, and isn't included in any value.", "lab_check": "This missed its check. It rests on three loose measurements of Cu's activation energy, with a mark of 25% on average. The last probably includes the energy of solution, and our mean top over the element is 58% under it. We found no value that we could use for amorphous Ta–N, Ta–Si–N, Ti–Si–N, W–N or a carbide. In 32 scored cases in metallic glasses the same barrier was on average 53% off, and too low in all. So these single hops' barriers and rates shouldn't be taken for those of long-range diffusion. No solution energy was checked.", "known_errors": "Sites differ, so in nitrides and carbides a case's mean solution energy has a standard error of about 0.24 eV (34% of its typical size), and its mean barrier one of 0.23 eV (18%). In other hosts those are 0.16 eV (26%) and 0.18 eV (16%). A missed path leaves a barrier too high, and a missed site leaves a solution energy too high and usually its barrier too low. A settling of the glass that no run exposed counts as binding, and leaves a solution energy too low. The later rounds of the search lowered the first round's top by over 0.1 eV in 161 of 791 voids. In 5% of hops the motion across the top is chiefly the host's, so the barrier of the guest's own step may differ. In 15 cases, a search twice as hard from another seed moved 90 solution energies by a mean of 0.24 eV (31% of their mean size): 22 down and 14 up by over 0.1 eV, and at worst by 2.0. It moved 88 barriers by a mean of 0.29 eV (22% of their mean size): 22 down and 24 up by over 0.1 eV, and at worst by 2.5. It moved those 15 cases' mean barriers by a mean of 0.16 eV (12% of their mean size). Going from the one k-point to the mesh moved 1309 barriers of voids and vacancies by a mean of 0.05 eV (5% of their mean size), and a 3×3×3 mesh then moved 16 voids' barriers by a mean of 0.02 eV (1% of their mean size). VASP's r²SCAN, on the same structures, differed from 23 barriers by a mean of 0.005 eV (0.5% of their mean size). The test of a top's order left 13 voids' barriers unchanged, 12 of them in metallic glasses. Three more, in trial cells of nitrides, gave no comparison, as the repeat found a lower start. No larger cell was tried.", "the_host": {"cells": "3 periodic cells with no surface, chosen from four or five for a low energy and no strong Bragg peak, though so small a cell can be partly ordered or demixed. Learned potentials quenched them from the melt (NEP89, under 1 GPa, at about 40 and 200 K/ps). The learned PET-MAD-S 1.6 annealed each briefly and kept whichever of 470 or more local disturbances, swaps of unlike atoms among them, lowered it, and r²SCAN relaxed it to about zero stress. Such a glass can still settle further, and a deposited film can be more porous, less pure or crystalline.", "atoms_in_a_cell": {"C": 36, "Mo": 72}, "in_r²SCAN_without_spin": {"density_g_cm3": 9.02, "one_cell's_rough_bulk_modulus_GPa": 280, "states_at_the_Fermi_level_per_eV_and_atom": 0.53, "mean_Bader_charges_e": {"C": -1.48, "Mo": 0.74}}}, "over_the_voids": {"solution_energy_eV": {"count": 6, "mean": {"r²SCAN": 0.85, "PBEsol": 0.77, "RPBE": 0.87}, "r²SCAN's_range": [0.36, 1.45], "r²SCAN's_standard_error": 0.17, "methods'_agreement_beyond_0.05_eV": {"on_each_member's_sign": {"agree": 6, "disagree": 0}, "on_each_pair's_order": {"agree": 12, "disagree": 2, "too_close_to_tell": 1}}}, "barrier_eV": {"count": 6, "mean": {"r²SCAN": 2.09, "PBEsol": 2.26}, "r²SCAN's_range": [1.22, 2.78], "r²SCAN's_standard_error": 0.28, "methods'_agreement_beyond_0.05_eV": {"on_each_member's_sign": {"agree": 6, "disagree": 0}, "on_each_pair's_order": {"agree": 12, "disagree": 1, "too_close_to_tell": 2}}}, "top_over_the_element_eV": {"count": 6, "mean": {"r²SCAN": 2.94, "PBEsol": 3.03, "RPBE": 2.83}, "r²SCAN's_range": [3.87], "r²SCAN's_standard_error": 0.21, "methods'_agreement_beyond_0.05_eV": {"on_each_member's_sign": {"agree": 6, "disagree": 0}, "on_each_pair's_order": {"agree": 15, "disagree": 0}}}}, "voids": [{"cell": 1, "solution_energy_eV": {"r²SCAN": 0.36, "PBEsol": 0.38, "RPBE": 0.51}, "barrier_eV": {"PBEsol": 3.01, "RPBE": 2.59}, "top_over_the_element_eV": {"r²SCAN": 3.13, "PBEsol": 3.39, "RPBE": 3.1}, "end_over_start_eV": {"r²SCAN": 2.2, "RPBE": 2.09}, "log10_of_the_hop's_rate_per_s": {"100 °C": {"r²SCAN": -24.5, "PBEsol": -27.8, "RPBE": -22.1, "spread": 5.7}, "400 °C": {"r²SCAN": -7.6, "PBEsol": -9.4, "RPBE": -6.2, "spread": 3.2}}, "in_r²SCAN": {"start's_distance_from_the_void_Å": 1.1, "at_the_start": {"neighbours": {"C": {"count": 1, "shortest_Å": 2.12, "mean_Å": 2.12}, "Mo": {"count": 9, "shortest_Å": 2.49, "mean_Å": 2.83}}, "charge_e": -0.61, "volume_Å³": 17.8, "moment_μB": 0.0}, "host_atoms_displaced_over_1_Å_at_the_start": {"C": 2, "Mo": 1}, "rise_in_the_cell's_pressure_on_insertion_GPa": 1.9, "estimated_change_at_a_relaxed_volume_eV": {"solution_energy": -0.05, "barrier": -0.27}, "at_the_top": {"neighbours": {"C": {"count": 1, "shortest_Å": 2.49, "mean_Å": 2.49}, "Mo": {"count": 7, "shortest_Å": 2.32, "mean_Å": 2.67}}, "charge_e": -0.71, "volume_Å³": 18.9, "moment_μB": 0.0, "atoms_near": "Mo -1.88 -1.36 0.07; Mo 2.01 1.28 -0.52; C -2.33 0.88 -0.12; Mo 1.75 -0.84 1.65; Mo -1.00 0.26 -2.44; Mo -0.39 0.87 2.52; Mo -0.88 2.50 -0.72; Mo -0.54 -1.55 2.85; C -0.33 -2.86 -1.66; C 3.16 0.63 1.04; C 1.08 3.19 -0.69"}, "moving_most_across_the_top": "the guest", "at_the_end": {"neighbours": {"C": {"count": 1, "shortest_Å": 2.17, "mean_Å": 2.17}, "Mo": {"count": 9, "shortest_Å": 2.44, "mean_Å": 2.77}}, "charge_e": -0.65, "volume_Å³": 17.6, "moment_μB": 0.0}, "jump_Å": 2.35, "neighbours_left_behind": 5, "other_atoms_that_moved_over_1_Å": ["Mo 1.6", "C 1.3"], "band": [[0.0, 0.0], [0.1, 0.04], [0.1, 0.08], [0.1, 0.18], [0.1, 0.17], [0.1, 0.57], [0.5, 1.22], [0.9, 2.32], [1.6, 2.95], [2.2, 2.41], [2.4, 2.27]], "other_bands'_tops_eV": ["3.20 (unfinished)", "4.76 (unfinished)", "5.37 (unfinished)"], "moved_with_spin": false, "rise_in_the_cell's_pressure_from_start_to_top_GPa": 2.74}}, {"cell": 1, "solution_energy_eV": {"PBEsol": 0.56, "RPBE": 0.57}, "barrier_eV": {"r²SCAN": 2.28, "PBEsol": 2.47, "RPBE": 2.25}, "top_over_the_element_eV": {"r²SCAN": 2.83, "PBEsol": 3.03, "RPBE": 2.82}, "end_over_start_eV": {"r²SCAN": 1.79, "PBEsol": 1.86, "RPBE": 1.81}, "log10_of_the_hop's_rate_per_s": {"100 °C": {"r²SCAN": -17.9, "PBEsol": -20.5, "RPBE": -17.5, "spread": 3.0}, "400 °C": {"r²SCAN": -3.9, "PBEsol": -5.4, "RPBE": -3.7, "spread": 1.7}}, "in_r²SCAN": {"start's_distance_from_the_void_Å": 0.4, "at_the_start": {"neighbours": {"C": {"count": 2, "shortest_Å": 2.01, "mean_Å": 2.23}, "Mo": {"count": 10, "shortest_Å": 2.54, "mean_Å": 2.78}}, "charge_e": -0.32, "volume_Å³": 15.0, "moment_μB": 0.0}, "host_atoms_displaced_over_1_Å_at_the_start": {"C": 1}, "rise_in_the_cell's_pressure_on_insertion_GPa": 2.8, "estimated_change_at_a_relaxed_volume_eV": {"solution_energy": -0.12, "barrier": -0.09}, "at_the_top": {"neighbours": {"C": {"count": 2, "shortest_Å": 2.26, "mean_Å": 2.39}, "Mo": {"count": 9, "shortest_Å": 2.3, "mean_Å": 2.84}}, "charge_e": -0.41, "volume_Å³": 16.2, "moment_μB": 0.0}, "moving_most_across_the_top": "the guest", "at_the_end": {"neighbours": {"C": {"count": 1, "shortest_Å": 2.11, "mean_Å": 2.11}, "Mo": {"count": 8, "shortest_Å": 2.29, "mean_Å": 2.64}}, "charge_e": -0.64, "volume_Å³": 16.2, "moment_μB": 0.0}, "jump_Å": 2.03, "neighbours_left_behind": 6, "other_atoms_that_moved_over_1_Å": ["C 1.7", "C 1.3"], "band": [[0.0, 0.0], [0.1, 0.11], [0.1, 0.27], [0.1, 0.4], [0.1, 0.37], [0.2, 0.32], [0.3, 0.48], [0.9, 1.81], [1.4, 2.34], [2.0, 1.82], [2.0, 1.66]], "other_bands'_tops_eV": ["2.35", "2.69 (unfinished)", "2.95 (unfinished)", "3.34 (unfinished)", "3.63 (unfinished)", "3.73 (unfinished)"], "moved_with_spin": false, "rise_in_the_cell's_pressure_from_start_to_top_GPa": 0.93}}, {"cell": 2, "took_the_site_of_a_host_atom": "Mo", "solution_energy_eV": {"r²SCAN": 1.45, "PBEsol": 1.53, "RPBE": 1.49}, "barrier_eV": {"r²SCAN": 1.22, "PBEsol": 1.16, "RPBE": 1.04}, "top_over_the_element_eV": {"r²SCAN": 2.67, "PBEsol": 2.69, "RPBE": 2.53}, "end_over_start_eV": {"r²SCAN": 0.57, "PBEsol": 0.14, "RPBE": 0.33}, "log10_of_the_hop's_rate_per_s": {"100 °C": {"r²SCAN": -3.6, "PBEsol": -2.8, "RPBE": -1.1, "spread": 2.5}, "400 °C": {"r²SCAN": 4.0, "PBEsol": 4.5, "RPBE": 5.4, "spread": 1.4}}, "in_r²SCAN": {"start's_distance_from_the_void_Å": 2.0, "at_the_start": {"neighbours": {"C": {"count": 2, "shortest_Å": 2.2, "mean_Å": 2.34}, "Mo": {"count": 9, "shortest_Å": 2.38, "mean_Å": 2.7}}, "charge_e": -0.59, "volume_Å³": 15.7, "moment_μB": 0.0, "atoms_near": "C -0.30 2.17 -0.26; Mo -0.40 -0.09 2.35; Mo 1.66 1.36 -1.22; C -0.24 0.11 -2.46; Mo -2.37 -1.09 0.53; Mo -1.97 1.14 -1.38; Mo 0.67 -2.54 0.59; Mo 2.46 -0.45 1.07; Mo -1.27 -1.68 -1.85; Mo 1.56 -1.24 -2.12; Mo 1.15 2.47 1.20; C 0.18 -2.95 -1.38; C -2.35 0.42 2.41; C 0.33 1.79 2.99"}, "host_atoms_displaced_over_1_Å_at_the_start": {"Mo": 2}, "rise_in_the_cell's_pressure_on_insertion_GPa": 3.31, "estimated_change_at_a_relaxed_volume_eV": {"solution_energy": -0.16, "barrier": -0.06}, "at_the_top": {"neighbours": {"Mo": {"count": 10, "shortest_Å": 2.39, "mean_Å": 2.85}}, "charge_e": -0.72, "volume_Å³": 17.6, "moment_μB": 0.0}, "moving_most_across_the_top": "Mo, 2.5 Å from the guest", "at_the_end": {"neighbours": {"C": {"count": 1, "shortest_Å": 2.18, "mean_Å": 2.18}, "Mo": {"count": 9, "shortest_Å": 2.4, "mean_Å": 2.76}}, "charge_e": -0.69, "volume_Å³": 16.8, "moment_μB": 0.0}, "jump_Å": 2.24, "neighbours_left_behind": 6, "other_atoms_that_moved_over_1_Å": ["Mo 2.0", "C 1.3", "Mo 1.3", "Mo 1.0"], "band": [[0.0, 0.0], [0.1, 0.14], [0.4, 0.54], [0.7, 1.23], [0.9, 1.07], [1.0, 1.06], [1.4, 1.02], [1.7, 0.86], [2.2, 0.5], [2.3, 0.42], [2.2, 0.31]], "other_bands'_tops_eV": ["1.74 (unfinished)", "1.90 (unfinished)", "1.90 (unfinished)", "2.36 (unfinished)", "4.63 (unfinished)"], "moved_with_spin": false, "rise_in_the_cell's_pressure_from_start_to_top_GPa": 0.53}}, {"cell": 2, "took_the_site_of_a_host_atom": "C", "solution_energy_eV": {"r²SCAN": 1.08, "PBEsol": 1.03, "RPBE": 1.05}, "barrier_eV": {"r²SCAN": 2.78, "PBEsol": 2.95, "RPBE": 2.69}, "top_over_the_element_eV": {"r²SCAN": 3.87, "PBEsol": 3.98, "RPBE": 3.74}, "end_over_start_eV": {"r²SCAN": 2.03, "PBEsol": 2.1, "RPBE": 1.92}, "log10_of_the_hop's_rate_per_s": {"100 °C": {"r²SCAN": -24.7, "PBEsol": -27.0, "RPBE": -23.4, "spread": 3.6}, "400 °C": {"r²SCAN": -7.7, "PBEsol": -9.0, "RPBE": -7.0, "spread": 2.0}}, "in_r²SCAN": {"start's_distance_from_the_void_Å": 1.0, "at_the_start": {"neighbours": {"C": {"count": 1, "shortest_Å": 2.22, "mean_Å": 2.22}, "Mo": {"count": 9, "shortest_Å": 2.38, "mean_Å": 2.67}}, "charge_e": -0.67, "volume_Å³": 15.6, "moment_μB": 0.0}, "host_atoms_displaced_over_1_Å_at_the_start": {"C": 1}, "rise_in_the_cell's_pressure_on_insertion_GPa": 3.23, "estimated_change_at_a_relaxed_volume_eV": {"solution_energy": -0.15, "barrier": -0.13}, "at_the_top": {"neighbours": {"Mo": {"count": 9, "shortest_Å": 2.32, "mean_Å": 2.74}}, "charge_e": -0.72, "volume_Å³": 16.7, "moment_μB": 0.0, "atoms_near": "Mo -0.87 1.27 1.73; Mo -0.05 -2.33 0.36; Mo 1.08 -0.76 -2.12; Mo -2.50 0.24 -0.22; Mo 0.55 2.02 -1.45; C 2.24 0.82 -1.20; Mo 2.01 1.55 0.97; C 1.71 -2.23 -0.88; Mo 1.95 -1.22 1.94; C 0.15 2.91 0.90; Mo -1.62 0.79 -2.72; Mo 3.32 -0.72 -0.33; C -3.21 -1.33 0.94"}, "moving_most_across_the_top": "the guest", "at_the_end": {"neighbours": {"C": {"count": 1, "shortest_Å": 2.33, "mean_Å": 2.33}, "Mo": {"count": 9, "shortest_Å": 2.32, "mean_Å": 2.83}}, "charge_e": -0.52, "volume_Å³": 16.7, "moment_μB": 0.0}, "jump_Å": 2.48, "neighbours_left_behind": 6, "other_atoms_that_moved_over_1_Å": ["C 1.3", "Mo 1.3"], "band": [[0.0, 0.0], [0.1, 0.42], [0.3, 1.09], [0.5, 1.5], [0.8, 2.21], [1.4, 3.01], [1.8, 3.0], [2.1, 2.87], [2.4, 2.51], [2.5, 2.4], [2.5, 2.21]], "other_bands'_tops_eV": ["3.01", "3.01", "3.02", "3.11", "3.20"], "proposed_paths_that_gave_no_band": 1, "moved_with_spin": false, "rise_in_the_cell's_pressure_from_start_to_top_GPa": 1.16}}, {"cell": 3, "solution_energy_eV": {"PBEsol": 0.3, "RPBE": 0.54}, "barrier_eV": {"PBEsol": 2.45, "RPBE": 2.09}, "top_over_the_element_eV": {"PBEsol": 2.75, "RPBE": 2.63}, "end_over_start_eV": {"PBEsol": 2.32, "RPBE": 1.97}, "log10_of_the_hop's_rate_per_s": {"100 °C": {"r²SCAN": -17.1, "PBEsol": -20.2, "RPBE": -15.3, "spread": 4.9}, "400 °C": {"r²SCAN": -3.5, "PBEsol": -5.2, "RPBE": -2.5, "spread": 2.7}}, "in_r²SCAN": {"start's_distance_from_the_void_Å": 0.2, "at_the_start": {"neighbours": {"C": {"count": 4, "shortest_Å": 2.02, "mean_Å": 2.12}, "Mo": {"count": 9, "shortest_Å": 2.56, "mean_Å": 2.79}}, "charge_e": 0.13, "volume_Å³": 12.9, "moment_μB": 0.0, "atoms_near": "C -1.29 -0.11 1.56; C 0.81 1.58 1.02; C 1.67 -0.70 -1.18; C -1.29 -1.59 -0.96; Mo 1.33 1.95 -0.98; Mo -0.60 -0.04 -2.51; Mo 2.09 -1.20 0.98; Mo -2.71 -0.43 -0.05; Mo -0.90 -2.15 1.47; Mo -1.43 1.98 1.38; Mo 0.52 -2.53 -1.13; Mo 0.45 0.51 2.80; C -0.36 1.98 -2.28; Mo -2.39 1.94 -1.38"}, "host_atoms_displaced_over_1_Å_at_the_start": {}, "rise_in_the_cell's_pressure_on_insertion_GPa": 1.99, "estimated_change_at_a_relaxed_volume_eV": {"solution_energy": -0.05, "barrier": -0.11}, "at_the_top": {"neighbours": {"C": {"count": 2, "shortest_Å": 1.92, "mean_Å": 1.94}, "Mo": {"count": 9, "shortest_Å": 2.32, "mean_Å": 2.94}}, "charge_e": -0.01, "volume_Å³": 15.1, "moment_μB": 0.0}, "moving_most_across_the_top": "the guest", "at_the_end": {"neighbours": {"C": {"count": 2, "shortest_Å": 1.9, "mean_Å": 1.96}, "Mo": {"count": 8, "shortest_Å": 2.39, "mean_Å": 2.71}}, "charge_e": -0.21, "volume_Å³": 14.4, "moment_μB": 0.0}, "jump_Å": 2.12, "neighbours_left_behind": 8, "other_atoms_that_moved_over_1_Å": [], "band": [[0.0, 0.0], [0.2, 0.26], [0.7, 1.23], [1.3, 2.3], [1.8, 2.07], [1.9, 2.13], [2.1, 2.06]], "other_bands'_tops_eV": ["2.32", "2.33", "2.44", "2.70 (unfinished)", "2.87 (unfinished)", "2.92 (unfinished)"], "proposed_paths_that_gave_no_band": 1, "moved_with_spin": false, "rise_in_the_cell's_pressure_from_start_to_top_GPa": 1.45}}, {"cell": 3, "took_the_site_of_a_host_atom": "Mo", "solution_energy_eV": {"r²SCAN": 1.14, "PBEsol": 0.83, "RPBE": 1.08}, "end_over_start_eV": {"PBEsol": 0.95}, "log10_of_the_hop's_rate_per_s": {"100 °C": {"r²SCAN": -4.1, "PBEsol": -7.4, "RPBE": -2.0, "spread": 5.4}, "400 °C": {"r²SCAN": 3.7, "PBEsol": 1.9, "RPBE": 4.9, "spread": 3.0}}, "in_r²SCAN": {"start's_distance_from_the_void_Å": 2.2, "at_the_start": {"neighbours": {"C": {"count": 2, "shortest_Å": 2.24, "mean_Å": 2.26}, "Mo": {"count": 11, "shortest_Å": 2.68, "mean_Å": 2.93}}, "charge_e": -0.23, "volume_Å³": 16.4, "moment_μB": 0.0}, "host_atoms_displaced_over_1_Å_at_the_start": {"Mo": 2}, "rise_in_the_cell's_pressure_on_insertion_GPa": 1.62, "estimated_change_at_a_relaxed_volume_eV": {"solution_energy": -0.03, "barrier": -0.17}, "at_the_top": {"neighbours": {"C": {"count": 1, "shortest_Å": 2.03, "mean_Å": 2.03}, "Mo": {"count": 12, "shortest_Å": 2.42, "mean_Å": 2.93}}, "charge_e": -0.51, "volume_Å³": 16.7, "moment_μB": 0.0, "atoms_near": "C -1.85 0.70 0.46; Mo 0.65 1.09 -2.06; Mo 1.46 -2.20 0.22; Mo -1.10 -2.24 0.91; Mo 0.26 -0.26 2.74; Mo -1.86 1.68 -1.41; Mo -1.12 2.20 1.57; Mo 1.52 2.27 1.15; Mo 2.68 -0.17 1.27; Mo -2.89 -0.76 -0.62; Mo -0.91 -1.78 -2.44; C 1.69 2.63 -1.01; Mo 2.06 -1.20 -2.31; Mo -2.61 -0.28 2.19; C 3.23 -0.99 -0.61"}, "moving_most_across_the_top": "C, 4.9 Å from the guest", "at_the_end": {"neighbours": {"C": {"count": 1, "shortest_Å": 1.97, "mean_Å": 1.97}, "Mo": {"count": 11, "shortest_Å": 2.58, "mean_Å": 2.85}}, "charge_e": -0.38, "volume_Å³": 15.7, "moment_μB": 0.0}, "jump_Å": 2.34, "neighbours_left_behind": 5, "other_atoms_that_moved_over_1_Å": ["Mo 2.1", "Mo 1.9", "Mo 1.3", "C 1.1"], "band": [[0.0, 0.0], [0.3, 0.13], [1.1, 1.07], [1.6, 0.87], [1.8, 1.07], [2.0, 0.92], [2.2], [2.3, 1.21], [2.3, 1.19], [2.3, 1.2], [2.3, 0.99]], "other_bands'_tops_eV": ["2.26", "2.96 (unfinished)", "3.24 (unfinished)"], "moved_with_spin": false, "rise_in_the_cell's_pressure_from_start_to_top_GPa": 2.18}}], "run_times": ["a search for paths on the learned potential PET-MAD-S 1.6 (109 atoms): 5,918 s on 16 vCPUs (AMD EPYC).", "r²SCAN relaxations and elastic bands in our DFT code, for a guest in a void, 13 runs (109 atoms): 50 to 121 s each on one H200.", "searches for saddles and their ends with a learned potential, and not DFT, 7 runs (109 atoms): 33 to 138 s each on one shared H100.", "r²SCAN relaxations and elastic bands in our DFT code, for a guest in a void, 5 runs (109 atoms): 24 to 51 s each on one H100.", "a search for paths on the learned potential PET-MAD-S 1.6, 2 runs (109 atoms): 1,502 to 2,560 s each on 4 vCPUs (AMD EPYC).", "searches for lower electronic states, and single points in r²SCAN, PBEsol and RPBE, in our DFT code, 3 runs (108 to 109 atoms): 29 to 80 s each on one H100.", "searches for lower electronic states, and single points in r²SCAN, PBEsol and RPBE, in our DFT code, 6 runs (108 to 109 atoms): 27 to 96 s each on one H200.", "r²SCAN relaxation of an element's crystal in our DFT code (2 atoms): 12 s on 8 vCPUs (AMD EPYC).", "PBEsol relaxation of an element's crystal in our DFT code (2 atoms): 9 s on 8 vCPUs (AMD EPYC).", "RPBE relaxation of an element's crystal in our DFT code (2 atoms): 8 s on 8 vCPUs (AMD EPYC)."]}